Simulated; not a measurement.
{"series": "Binding of NH₃, to give Ru(III) with n × ammonia, at a net charge of +3", "what_changes": "the number of ligands, n", "about": "These values are gathered from the members' own records, and the series may have further members that aren't given here. A pair of members is compared in the methods that have both. The methods disagree on it if two put it in opposite orders, each by more than any stated margin, and it's otherwise too close to tell if one is within that margin. Signs are counted likewise. A percentage is null where the mean size is within the margin. Agreement between methods doesn't show that they're right.", "quantities": [{"quantity": "log₁₀ K of binding, with 12 outer waters", "methods_and_checks": ["Single points in def2-TZVPD and SMD water, with any CCSD(T) in a local approximation (DLPNO) and near its basis limit, on B3LYP-D4's structures and vibrations of the lowest forms that a learned potential proposed, at 25 °C. Any CCSD(T) has ωB97M-V's outer waters. All methods share their arrangements, which scatter by about 6 kJ/mol a solute, so small differences between members may be chance. Against 553 binding constants that were measured, or follow from measured constants, ωB97M-V's values with 12 outer waters were 2.5 powers of ten off on average (50% of their mean size), with a mean error of +1.8. The other methods' average misses were: PBE0-D3(BJ) 3.3, r²SCAN-D4 2.9, CCSD(T) 2.5 (on 131). Between like-charged cases that differ only in the ion or the ligand, the 2741 changes were off by 67% of their measured mean size, and 92% of the 1754 of a power of ten or more had the right sign. Within one oxidation state, the 2708 changes were off by 67% of their measured mean size, and 92% of the 1736 of a power of ten or more had the right sign. The check of ωB97M-V, whose marks were 2 powers of ten, 50% and 85%, was missed."], "members": [{"member": "n = 1", "note": "[Ru(H₂O)₆]³⁺ + NH₃ ⇌ [Ru(NH₃)(H₂O)₅]³⁺ + H₂O.", "ωB97M-V": 10.5, "PBE0-D3(BJ)": 10.8, "r²SCAN-D4": 10.0}, {"member": "n = 2", "note": "[Ru(NH₃)(H₂O)₅]³⁺ + NH₃ ⇌ [Ru(NH₃)₂(H₂O)₄]³⁺ + H₂O.", "ωB97M-V": 7.6, "PBE0-D3(BJ)": 8.3, "r²SCAN-D4": 7.2}, {"member": "n = 3", "note": "[Ru(NH₃)₂(H₂O)₄]³⁺ + NH₃ ⇌ [Ru(NH₃)₃(H₂O)₃]³⁺ + H₂O.", "ωB97M-V": 6.1, "PBE0-D3(BJ)": 5.3, "r²SCAN-D4": 4.2}, {"member": "n = 4", "note": "[Ru(NH₃)₃(H₂O)₃]³⁺ + NH₃ ⇌ [Ru(NH₃)₄(H₂O)₂]³⁺ + H₂O.", "ωB97M-V": 7.3, "PBE0-D3(BJ)": 8.6, "r²SCAN-D4": 8.3}, {"member": "n = 5", "note": "[Ru(NH₃)₄(H₂O)₂]³⁺ + NH₃ ⇌ [Ru(NH₃)₅(H₂O)]³⁺ + H₂O.", "ωB97M-V": 5.2, "PBE0-D3(BJ)": 4.2, "r²SCAN-D4": 3.5}, {"member": "n = 6", "note": "[Ru(NH₃)₅(H₂O)]³⁺ + NH₃ ⇌ [Ru(NH₃)₆]³⁺ + H₂O.", "ωB97M-V": 6.1, "PBE0-D3(BJ)": 6.3, "r²SCAN-D4": 4.6}], "agreement": {"margin": 0.5, "all methods": {"on_each_member's_sign": {"agree": 6, "disagree": 0}, "on_each_pair's_order": {"agree": 13, "disagree": 0, "too_close_to_tell": 2}}, "PBE0-D3(BJ) against ωB97M-V": {"on_each_member's_sign": {"agree": 6, "disagree": 0}, "on_each_pair's_order": {"agree": 13, "disagree": 0, "too_close_to_tell": 2}, "mean_difference": 0.117, "mean_absolute_difference_as_percent_of_the_mean_size": 10.0, "mean_absolute_difference_in_changes_between_members_as_percent_of_their_mean_size": 50.0}, "r²SCAN-D4 against ωB97M-V": {"on_each_member's_sign": {"agree": 6, "disagree": 0}, "on_each_pair's_order": {"agree": 13, "disagree": 0, "too_close_to_tell": 2}, "mean_difference": -0.833, "mean_absolute_difference_as_percent_of_the_mean_size": 16.4, "mean_absolute_difference_in_changes_between_members_as_percent_of_their_mean_size": 60.2}}}, {"quantity": "log₁₀ K of binding, with no outer waters", "methods_and_checks": ["Single points in def2-TZVPD and SMD water, with any CCSD(T) in a local approximation (DLPNO) and near its basis limit, on B3LYP-D4's structures and vibrations of the lowest forms that a learned potential proposed, at 25 °C. Each species' form was chosen by ωB97M-V, allowing for outer waters, and so needn't be its lowest without them, or in another method. Against 553 binding constants that were measured, or follow from measured constants, ωB97M-V's values with no outer waters were 9.3 powers of ten off on average (185% of their mean size), with a mean error of +9.3. The other methods' average misses were: PBE0-D3(BJ) 10.0, r²SCAN-D4 10.1, LC-ωPBE-D3(BJ) 10.4, CCSD(T) 9.1 (on 188). Between like-charged cases that differ only in the ion or the ligand, the 2741 changes were off by 121% of their measured mean size, and 93% of the 1754 of a power of ten or more had the right sign. Within one oxidation state, the 2708 changes were off by 120% of their measured mean size, and 93% of the 1736 of a power of ten or more had the right sign. The check of ωB97M-V, whose marks were 2 powers of ten, 50% and 85%, was missed."], "members": [{"member": "n = 1", "note": "[Ru(H₂O)₆]³⁺ + NH₃ ⇌ [Ru(NH₃)(H₂O)₅]³⁺ + H₂O.", "ωB97M-V": 12.1, "PBE0-D3(BJ)": 13.4, "r²SCAN-D4": 12.8, "LC-ωPBE-D3(BJ)": 13.3}, {"member": "n = 2", "note": "[Ru(NH₃)(H₂O)₅]³⁺ + NH₃ ⇌ [Ru(NH₃)₂(H₂O)₄]³⁺ + H₂O.", "ωB97M-V": 11.5, "PBE0-D3(BJ)": 12.5, "r²SCAN-D4": 11.5, "LC-ωPBE-D3(BJ)": 12.3}, {"member": "n = 3", "note": "[Ru(NH₃)₂(H₂O)₄]³⁺ + NH₃ ⇌ [Ru(NH₃)₃(H₂O)₃]³⁺ + H₂O.", "ωB97M-V": 9.8, "PBE0-D3(BJ)": 10.9, "r²SCAN-D4": 10.1, "LC-ωPBE-D3(BJ)": 10.8}, {"member": "n = 4", "note": "[Ru(NH₃)₃(H₂O)₃]³⁺ + NH₃ ⇌ [Ru(NH₃)₄(H₂O)₂]³⁺ + H₂O.", "ωB97M-V": 9.7, "PBE0-D3(BJ)": 10.8, "r²SCAN-D4": 10.4, "LC-ωPBE-D3(BJ)": 10.9}, {"member": "n = 5", "note": "[Ru(NH₃)₄(H₂O)₂]³⁺ + NH₃ ⇌ [Ru(NH₃)₅(H₂O)]³⁺ + H₂O.", "ωB97M-V": 8.4, "PBE0-D3(BJ)": 9.3, "r²SCAN-D4": 8.2, "LC-ωPBE-D3(BJ)": 9.2}, {"member": "n = 6", "note": "[Ru(NH₃)₅(H₂O)]³⁺ + NH₃ ⇌ [Ru(NH₃)₆]³⁺ + H₂O.", "ωB97M-V": 7.6, "PBE0-D3(BJ)": 8.6, "r²SCAN-D4": 7.7, "LC-ωPBE-D3(BJ)": 8.6}], "agreement": {"margin": 0.5, "all methods": {"on_each_member's_sign": {"agree": 6, "disagree": 0}, "on_each_pair's_order": {"agree": 13, "disagree": 0, "too_close_to_tell": 2}}, "PBE0-D3(BJ) against ωB97M-V": {"on_each_member's_sign": {"agree": 6, "disagree": 0}, "on_each_pair's_order": {"agree": 14, "disagree": 0, "too_close_to_tell": 1}, "mean_difference": 1.07, "mean_absolute_difference_as_percent_of_the_mean_size": 10.8, "mean_absolute_difference_in_changes_between_members_as_percent_of_their_mean_size": 7.5}, "r²SCAN-D4 against ωB97M-V": {"on_each_member's_sign": {"agree": 6, "disagree": 0}, "on_each_pair's_order": {"agree": 13, "disagree": 0, "too_close_to_tell": 2}, "mean_difference": 0.267, "mean_absolute_difference_as_percent_of_the_mean_size": 3.4, "mean_absolute_difference_in_changes_between_members_as_percent_of_their_mean_size": 21.3}, "LC-ωPBE-D3(BJ) against ωB97M-V": {"on_each_member's_sign": {"agree": 6, "disagree": 0}, "on_each_pair's_order": {"agree": 14, "disagree": 0, "too_close_to_tell": 1}, "mean_difference": 1.0, "mean_absolute_difference_as_percent_of_the_mean_size": 10.2, "mean_absolute_difference_in_changes_between_members_as_percent_of_their_mean_size": 10.0}}}, {"quantity": "the product's shortest bond from the centre to that ligand, in Å", "methods_and_checks": ["B3LYP-D4 in C-PCM water, with no outer waters. Each species' form was chosen by ωB97M-V, allowing for outer waters, and so needn't be its lowest without them, or in another method."], "members": [{"member": "n = 1", "note": "In [Ru(NH₃)(H₂O)₅]³⁺.", "B3LYP-D4": 2.078}, {"member": "n = 2", "note": "In [Ru(NH₃)₂(H₂O)₄]³⁺.", "B3LYP-D4": 2.069}, {"member": "n = 3", "note": "In [Ru(NH₃)₃(H₂O)₃]³⁺.", "B3LYP-D4": 2.071}, {"member": "n = 4", "note": "In [Ru(NH₃)₄(H₂O)₂]³⁺.", "B3LYP-D4": 2.071}, {"member": "n = 5", "note": "In [Ru(NH₃)₅(H₂O)]³⁺.", "B3LYP-D4": 2.079}, {"member": "n = 6", "note": "In [Ru(NH₃)₆]³⁺.", "B3LYP-D4": 2.118}]}]}